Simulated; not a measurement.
{"formula": "MgTa2O6", "space_group": "Pbcn", "property": "point defect", "of": {"defect": "Li on Mg's site"}, "method": {"name": "r²SCAN supercell at one k-point, searched from several starting structures in PBEsol, corrected for its size, and set against HSE06's band edges", "program": "VASP 6.6.1, with our DFT code for the band edges and the permittivity, and pydefect 0.10.1 for the correction", "known_error": "Twenty-four acceptors' levels were 0.26 eV from measured ones on average, and mostly too deep, and localised holes were up to 0.8 eV too deep; formation energies were 0.5 eV off for Schottky and Frenkel pairs, nearly all in halides, and a like calculation of neutral oxygen vacancies was 0.8 eV off."}, "notes": ["Charges from +1 to −1 were calculated, in a supercell of 144 atoms whose images lie 11.4 Å apart. There, at one mean-value k-point, away from Γ, VASP relaxed ten defect structures with PBEsol, and then, with r²SCAN, the best at each charge that the defect held. A relaxation stops, often at its first step in the second functional, once it is predicted to gain under 4 meV more in the first or 8 meV in the second, and that gain is counted. One that runs out of steps may have up to 50 meV left. The size correction (after Kumagai and Oba) uses a static permittivity of 12 to 24 by axis.", "Only the nearest neighbours are listed, so longer bonds may be left out. In such a compound of Ta, HSE06's gap may be too wide as well as too narrow, and the levels' depths err with it. The edges' error also passes into the formation energies of charged states, and of those with a shallow or localised carrier.", "The remaining notes are on the crystal's structure and ground state.", "In a wide-gap oxide of Ti, V, Nb, Ta, Mo or W, the gap in r²SCAN is typically 0 to 15% below the measured edge of absorption, by our tests."], "caution": "Some of these results are doubtful; see the notes after them.", "structure": {"cell": {"a": 14.19, "b": 5.713, "c": 5.038}, "sites": [["Mg", "4c", 0, 0.1606, 0.25], ["Ta", "8d", 0.1598, 0.3215, 0.7424], ["O", "8d", 0.0793, 0.1155, 0.5902], ["O", "8d", 0.0962, 0.3952, 0.0712], ["O", "8d", 0.2442, 0.3745, 0.4176]], "relaxed_in": "r²SCAN", "starting_structure": "a guess, made by putting other elements into another crystal's structure, and relaxing or resizing it with learned potentials"}, "values": {"host_band_gap_eV": 5.76, "stable_charges": [0, -1], "further_charges_may_be_stable": true, "transition_levels": [{"charges": "0/-1", "above_valence_band_eV": 0.89, "below_conduction_band_eV": 4.87, "kind": "hole localised at the defect"}], "formation_energy_with_fermi_level_at_valence_band_top_eV": {"+1": 3.17, "0": 2.47, "-1": 3.36}, "formation_energy_with_fermi_level_in_mid_gap_eV": 0.48, "growth_for_these_energies": {"favours_the_defect": "most", "chemical_potentials_from_elements_at_0_K_eV": {"Li": -3.31, "Mg": -5.42}, "in_equilibrium_with": ["O₂ gas at 1000 K and 1 bar", "solid LiTaO₃ from the Materials Project", "solid LiTa₃O₈ from the Materials Project"]}, "unpaired_electrons": {"0": 1, "-1": 0}, "capture_of_a_carrier": {"charge_before": 0, "captures": "electron", "zero_phonon_line_eV": 4.87, "relaxation_energy_eV": 1.25, "mean_phonon_energy_meV": 70, "huang_rhys_factor": 18.0, "classical_barrier_to_nonradiative_capture_eV": 2.62, "emission_peak_if_radiative_eV": 3.62, "emission_width_at_300_K_eV": 0.74}}, "ground_state": {"method": "r²SCAN", "program": "our DFT code", "energy_above_hull_meV_per_atom": 0, "magnetic_order": "none"}, "notes_on_the_results": {"notes": ["Aligned by the mean electrostatic potential, HSE06's valence-band top lies 0.75 eV below r²SCAN's, and its conduction-band bottom 0.36 eV above r²SCAN's, whose gap is 4.66 eV with the supercell's settings. These values leave out spin–orbit coupling, which narrows the ground state's gap by 0.03 eV. Unless it is said below, a deep level stays put while those edges move, so its depth changes by that edge's shift.", "At the level (0/−1) the hole is localised on a single O (one with 1 Li, 1 Mg and 1 Ta neighbours). Its energy is taken from the orbital that it empties, in the distorted cell with that orbital filled, since r²SCAN would spread it out, and moves with the valence-band top from r²SCAN to HSE06. It isn't known whether the defect can turn positive, since no starting structure put a second hole into the first one's distortion.", "At a charge of −1, it has 6 O at 2.10 to 2.16 Å, where Mg had 6 O at 2.07 to 2.11 Å. At a charge of 0 the defect has the localised hole. 69% of its orbital is on one O, with 7% on one Ta and 6% on another O nearby. The first O's bond to Ta, of 1.79 Å, lengthens by 0.17 Å, its bond to Mg, of 2.04 Å, lengthens by 0.06 Å, and its bond to Li, of 2.10 Å, lengthens by 0.10 Å.", "At a charge of +1 it or the atoms near it can rearrange, but the best such structure that was found misses being stable by 0.71 eV where it comes nearest: it has 4 O at 1.88 to 2.00 Å, where Mg had 6 O at 2.07 to 2.11 Å (of which 2 O are now 2.41 to 2.60 Å away), and lies 0.5 Å off the site, and one O atom has moved 1.3 Å off its site, and two O have formed a bond of 1.43 Å.", "At a charge of 0 the defect can capture an electron from the conduction-band bottom, which frees 4.87 eV. The atoms then move, by 2.8 amu^½ Å in mass-weighted distance, and give 1.25 eV to phonons, so the emission peaks at 3.62 eV. Of that relaxation, 0.27 eV is the correction for the cell's size, mostly for the ions' polarisation beyond it. The motion and its forces are only those within the cell. By the forces that set off that motion, the phonons' mean energy is 70 meV, and so the Huang–Rhys factor is 18. That makes the band 0.69 eV wide at half its height in the cold, and 0.74 eV at 300 K. The two states' parabolas cross 2.6 eV up, which is the classical barrier to capture without light. Any error in HSE06's gap passes into these energies. Stiff modes rule the phonons' mean energy, so the Huang–Rhys factor is a lower bound. The electron is taken from its band's edge, though by this method it first traps itself in this crystal, by 0.62 eV, which would lower the zero-phonon line by as much. In our tests in GaN, this method's emission peaks were 0.15 to 0.9 eV too low.", "By this method a hole also traps itself in the perfect crystal, by 0.69 eV, so no more than the rest of its depth binds it to the defect.", "O₂ is taken as no richer than at 1000 K and 1 bar, and all else is at 0 K. With the Fermi level less than 2.40 eV below the conduction-band bottom its energy is below zero, so it would form until it had pushed the Fermi level back."]}, "run_times": {"this_property": ["Our DFT code, r²SCAN single point (36 atoms, 24 k-points): 12 s on 4 vCPUs (Intel Xeon).", "Our DFT code, HSE06 single point with band energies (36 atoms, 18 k-points, bands at 2 k-points): 74 s on 16 vCPUs (AMD EPYC).", "Our DFT code, r²SCAN single point with band energies (36 atoms, 50 k-points, bands at 4 k-points): 5 s on 16 vCPUs (AMD EPYC).", "Our DFT code, r²SCAN DFPT Γ-point phonons, permittivity and Born charges with their ground state (36 atoms, 24 k-points, further k-points of its own for the field's response): 77 s on 16 vCPUs (AMD EPYC).", "pydefect, finite-size charge corrections, 14 runs: 1 to 2 s each on 4 vCPUs (AMD EPYC), summing to 26 s.", "Its runs, timed or not, include those on the perfect crystal, and any on an element, but not those behind its hull of competing phases."]}}